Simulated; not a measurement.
{"title": "The residual resistivity of Mo (bcc) with In on sites of Mo, 3.0 for each 100 of all its sites", "composition, at.%": {"Mo": 97.0, "In": 3.0}, "the perfect crystal": "Mo (bcc), Im-3m (229)", "series": ["The residual resistivity of Mo (bcc) with In on sites of Mo", "The residual resistivity of Mo (bcc) with defects, about 3 for each 100 of all the crystal's sites", "The residual resistivity of metals with In on sites of the host, about 3 for each 100 of all the crystal's sites"], "method": "The Kubo–Greenwood formula, summed by our own script on the levels and velocities of plane-wave PAW DFT in VASP 6.6.1, in r²SCAN, PBEsol and LDA, all on structures that PBEsol relaxed at 400 eV on 2×2×2 k-points. Each method has one self-consistent run on each cell, on 8 other inequivalent k-points, at 400 eV, with a Gaussian smearing of 0.1 eV and the PBE PAW datasets Mo and In. The runs have no spin, and no moments were tried. A periodic cell conducts perfectly by itself, so each one's conductivity, as a mean over directions, was summed with an added scattering rate η of 0.1 to 0.5 eV (a Lorentzian's half width), and fitted to 1/(ρ + aη) + cη. The result is the cells' mean ρ, and the extrapolation is our own. The atoms are at rest, so it leaves out phonons, as well as grain boundaries, surfaces, spin–orbit coupling and localisation beyond the cell.", "structures found by": "Three supercells of different shapes each had 200 Mo sites. In each, 6 random Mo atoms were replaced by In. Each cell was shaken and relaxed on the learned potential PET-MAD, and PBEsol then relaxed its atoms and its cell. The disorder is frozen in, and wasn't annealed. We didn't calculate whether the crystal would hold so much, or would hold it in this form, so a real film may instead have other defects, clusters or a second phase.", "our tests": "We compared about 680 of our results with about 3 defects for each 100 sites, in PBEsol, with the dilute limit by another method and program, which they needn't match exactly. In hosts with ample carriers, about 530 defects with no spin gave a median of 0.99 times that limit, with four fifths between 0.78 and 1.22 times, and all between 0.3 and 2.5. Another 70 weak scatterers, whose limit is under 5 µΩ·cm, gave 0.8 to 2.3 times, and 34 that were run with spin 0.2 to 1.9. In semimetals and other hosts with few carriers, 46 gave 0.1 to 3.3 times. That leaves out the cases that we call unresolved and ten whose guests lay in another place, and no larger amount was compared. The functionals share these errors, so their spread is no bound on them.", "lab check": "This method narrowly passed its lab check on crystals. r²SCAN (or PBEsol, for three with moments) was off by a factor of 1.32 on average, where our limit for passing is 1.35, against the measured residual resistivities of 21 crystals with 2 to 26% of vacancies or solutes. It gave 0.6 to 1.3 times the measured value, but 3.5 times for one nitride whose perfect crystal is unstable. It put in the right order all ten pairs that differ only in amount, and whose measured values differ by over 20%. None had interstitials or exchanged atoms, and none was of NiAl, TiN, Ru, Mo, Rh or Ir.", "results": {"r²SCAN": {"the residual resistivity, in µΩ·cm": 21.9, "the same from each cell alone, µΩ·cm": [23.0, 21.6, 21.1], "the same from η of 0.2 to 0.6 eV, µΩ·cm": 23.5, "the same for the perfect crystal, which should give zero, µΩ·cm": 0.1, "states at the Fermi level, per eV and atom": 0.53, "the perfect crystal's states there": 0.52}, "PBEsol": {"the residual resistivity, in µΩ·cm": 21.3, "the same from each cell alone, µΩ·cm": [23.0, 20.5, 20.3], "the same from η of 0.2 to 0.6 eV, µΩ·cm": 22.9, "the same for the perfect crystal, which should give zero, µΩ·cm": 0.1, "states at the Fermi level, per eV and atom": 0.57, "the perfect crystal's states there": 0.57}, "LDA": {"the residual resistivity, in µΩ·cm": 21.0, "the same from each cell alone, µΩ·cm": [23.0, 19.9, 20.1], "the same from η of 0.2 to 0.6 eV, µΩ·cm": 22.6, "the same for the perfect crystal, which should give zero, µΩ·cm": 0.1, "states at the Fermi level, per eV and atom": 0.57, "the perfect crystal's states there": 0.57}}, "the methods' range, as % of their mean": 4, "the resistivity over the number of defects for each 100 of all the sites, µΩ·cm": {"r²SCAN": 7.3, "PBEsol": 7.1, "LDA": 7.0}, "each element's rough share of the states at the Fermi level within the atoms' spheres, in r²SCAN, %": {"Mo": 99, "In": 1}, "the relaxed cells, in PBEsol": {"density, g/cm³": 10.4, "the perfect crystal's density, g/cm³": 10.5, "swelling over the perfect crystal with as many sites, % by volume (unsure by 0.5 points or more)": 0.8, "the largest principal strain of any cell against the perfect crystal, at equal volumes, % (unsure by up to 2 points)": 0.1, "rms move of the atoms from their sites, Å": 0.04, "shortest and typical distance from an atom of the first element to the nearest of the second, Å": {"In–In": [2.79, 5.32], "In–Mo": [2.74, 2.78], "Mo–Mo": [2.57, 2.68]}}, "the first cell": {"vectors, Å": [[-3.13, -6.261, -12.523], [3.135, -12.514, 6.256], [-14.091, -1.559, 4.695]], "atoms, Å": [["Mo", -9.45, -18.73, -3.1], ["Mo", -7.82, -17.21, -4.72], ["Mo", -6.26, -15.65, -6.26], ["Mo", -6.21, -18.73, -3.1], ["Mo", -4.68, -17.2, -4.7], ["Mo", -3.13, -15.65, -6.27], ["Mo", -1.57, -14.08, -7.83], ["Mo", -1.56, -17.21, -4.7], ["Mo", -14.09, -14.08, -4.68], ["Mo", -12.53, -12.52, -6.24], ["Mo", -14.1, -17.2, -1.57], ["Mo", -12.54, -15.64, -3.15], ["Mo", -10.97, -14.09, -4.71], ["Mo", -9.43, -12.56, -6.31], ["Mo", -7.81, -10.95, -7.81], ["Mo", -6.25, -9.39, -9.4], ["Mo", -4.7, -7.83, -10.95], ["Mo", -12.54, -18.78, 0.0], ["Mo", -11.0, -17.23, -1.61], ["Mo", -9.4, -15.65, -3.12], ["Mo", -7.82, -14.08, -4.7], ["Mo", -6.21, -12.57, -6.3], ["Mo", -4.68, -10.96, -7.84], ["Mo", -3.13, -9.39, -9.38], ["Mo", -7.77, -17.23, -1.61], ["Mo", -6.26, -15.64, -3.15], ["Mo", -4.68, -14.09, -4.71], ["Mo", -3.11, -12.52, -6.26], ["Mo", -1.56, -10.95, -7.84], ["Mo", -4.67, -17.2, -1.57], ["Mo", -3.13, -15.64, -3.13], ["Mo", -1.56, -14.08, -4.7], ["Mo", -0.01, -15.64, -3.14], ["Mo", -15.67, -9.38, -6.24], ["Mo", -14.14, -7.78, -7.78], ["Mo", -14.08, -10.95, -4.67], ["Mo", -12.54, -9.37, -6.27], ["Mo", -10.91, -7.78, -7.79], ["Mo", -14.09, -14.08, -1.57], ["Mo", -12.54, -12.51, -3.13], ["Mo", -10.94, -10.95, -4.68], ["Mo", -9.44, -9.33, -6.29], ["Mo", -7.8, -7.81, -7.83], ["Mo", -6.25, -6.26, -9.39], ["Mo", -12.52, -15.65, 0.0], ["Mo", -11.0, -14.04, -1.61], ["Mo", -9.44, -12.55, -3.1], ["Mo", -6.22, -9.34, -6.31], ["Mo", -4.69, -7.82, -7.83], ["Mo", -3.12, -6.26, -9.4], ["Mo", -11.0, -17.26, 1.6], ["Mo", -7.78, -14.05, -1.61], ["Mo", -6.21, -12.55, -3.1], ["Mo", -4.71, -10.94, -4.69], ["Mo", -3.12, -9.39, -6.26], ["Mo", -1.57, -7.82, -7.82], ["Mo", -7.77, -17.25, 1.6], ["Mo", -6.27, -15.65, -0.01], ["Mo", -4.68, -14.1, -1.58], ["Mo", -3.12, -12.51, -3.14], ["Mo", -1.57, -10.95, -4.7], ["Mo", -3.13, -15.65, 0.0], ["Mo", -1.56, -14.08, -1.58], ["Mo", -0.01, -12.52, -3.14], ["Mo", 0.01, -15.64, 0.0], ["Mo", -14.09, -7.83, -4.69], ["Mo", -12.53, -6.23, -6.24], ["Mo", -14.09, -10.95, -1.56], ["Mo", -12.54, -9.4, -3.15], ["Mo", -10.97, -7.82, -4.69], ["Mo", -9.38, -6.26, -6.25], ["Mo", -12.54, -12.5, 0.0], ["Mo", -10.96, -10.93, -1.55], ["Mo", -9.43, -9.34, -3.09], ["Mo", -7.82, -7.83, -4.69], ["Mo", -6.27, -6.25, -6.26], ["Mo", -4.7, -4.69, -7.82], ["Mo", -12.54, -15.63, 3.14], ["Mo", -11.01, -14.03, 1.6], ["Mo", -9.4, -12.53, 0.01], ["Mo", -7.83, -10.94, -1.6], ["Mo", -6.21, -9.35, -3.1], ["Mo", -4.68, -7.81, -4.71], ["Mo", -3.14, -6.27, -6.26], ["Mo", -9.39, -15.64, 3.11], ["Mo", -7.78, -14.04, 1.6], ["Mo", -6.3, -12.55, -0.04], ["Mo", -4.68, -10.95, -1.54], ["Mo", -3.11, -9.39, -3.14], ["Mo", -1.57, -7.83, -4.69], ["Mo", -6.25, -15.65, 3.12], ["Mo", -4.68, -14.06, 1.56], ["Mo", -3.09, -12.56, -0.05], ["Mo", -1.55, -10.96, -1.58], ["Mo", -14.08, -10.96, 1.56], ["Mo", -1.55, -14.09, 1.55], ["Mo", 0.01, -12.51, -0.01], ["Mo", 1.56, -14.07, 1.56], ["Mo", -15.66, -6.26, -3.14], ["Mo", -14.09, -7.82, -1.59], ["Mo", -12.53, -6.27, -3.11], ["Mo", -12.53, -9.39, -0.01], ["Mo", -10.96, -7.81, -1.57], ["Mo", -9.39, -6.25, -3.14], ["Mo", -7.81, -4.69, -4.7], ["Mo", -12.53, -12.5, 3.13], ["Mo", -10.95, -10.95, 1.56], ["Mo", -9.4, -9.4, 0.0], ["Mo", -7.83, -7.81, -1.55], ["Mo", -6.27, -6.25, -3.13], ["Mo", -4.69, -4.69, -4.69], ["Mo", -10.95, -14.08, 4.7], ["Mo", -9.4, -12.5, 3.14], ["Mo", -7.81, -10.94, 1.55], ["Mo", -6.31, -9.34, -0.04], ["Mo", -4.69, -7.81, -1.58], ["Mo", -3.14, -6.26, -3.13], ["Mo", -1.57, -4.69, -4.71], ["Mo", -9.42, -15.63, 6.23], ["Mo", -7.83, -14.08, 4.68], ["Mo", -6.3, -12.55, 3.16], ["Mo", -3.09, -9.34, -0.05], ["Mo", -1.57, -7.83, -1.57], ["Mo", -4.68, -14.08, 4.7], ["Mo", -3.09, -12.57, 3.16], ["Mo", -1.58, -10.95, 1.56], ["Mo", 0.01, -9.39, -0.01], ["Mo", -1.54, -14.08, 4.68], ["Mo", 0.01, -12.52, 3.12], ["Mo", 1.56, -10.96, 1.56], ["Mo", -14.08, -4.69, -1.57], ["Mo", -14.13, -7.86, 1.52], ["Mo", -12.53, -6.26, 0.01], ["Mo", -10.96, -4.69, -1.59], ["Mo", -12.53, -9.37, 3.13], ["Mo", -10.91, -7.87, 1.52], ["Mo", -9.39, -6.28, -0.02], ["Mo", -7.83, -4.7, -1.59], ["Mo", -6.26, -3.14, -3.14], ["Mo", -10.96, -10.96, 4.68], ["Mo", -9.4, -9.38, 3.12], ["Mo", -7.82, -7.81, 1.57], ["Mo", -6.26, -6.26, -0.01], ["Mo", -4.69, -4.69, -1.57], ["Mo", -3.14, -3.13, -3.13], ["Mo", -10.96, -14.07, 7.82], ["Mo", -9.41, -12.5, 6.26], ["Mo", -7.84, -10.94, 4.7], ["Mo", -6.31, -9.34, 3.18], ["Mo", -4.69, -7.83, 1.55], ["Mo", -3.14, -6.24, 0.0], ["Mo", -1.55, -4.7, -1.57], ["Mo", -7.88, -14.02, 7.78], ["Mo", -6.3, -12.47, 6.21], ["Mo", -4.69, -10.93, 4.67], ["Mo", -3.08, -9.34, 3.18], ["Mo", -1.56, -7.81, 1.57], ["Mo", -0.04, -6.3, 0.05], ["Mo", -3.07, -12.46, 6.21], ["Mo", -1.54, -10.94, 4.7], ["Mo", 0.02, -9.39, 3.12], ["Mo", 0.02, -12.51, 6.25], ["Mo", 1.57, -10.95, 4.69], ["Mo", -14.14, -4.64, 1.52], ["Mo", -10.96, -4.69, 1.45], ["Mo", -9.44, -3.17, -0.05], ["Mo", -12.52, -9.39, 6.27], ["Mo", -10.91, -7.87, 4.74], ["Mo", -9.41, -6.24, 3.13], ["Mo", -7.77, -4.73, 1.52], ["Mo", -6.22, -3.16, -0.06], ["Mo", -10.95, -10.94, 7.82], ["Mo", -9.39, -9.39, 6.26], ["Mo", -7.82, -7.83, 4.69], ["Mo", -6.27, -6.26, 3.12], ["Mo", -4.67, -4.71, 1.57], ["Mo", -3.13, -3.13, 0.0], ["Mo", -1.57, -1.55, -1.56], ["Mo", -9.42, -12.51, 9.39], ["Mo", -7.82, -10.93, 7.82], ["Mo", -6.26, -9.38, 6.28], ["Mo", -4.69, -7.81, 4.69], ["Mo", -3.13, -6.25, 3.12], ["Mo", -1.57, -4.69, 1.57], ["Mo", -0.05, -3.08, 0.04], ["Mo", -1.55, -7.82, 4.69], ["Mo", 0.0, -6.26, 3.14], ["Mo", -12.52, -3.14, 3.13], ["Mo", -12.54, -6.26, 6.25], ["Mo", -10.97, -4.7, 4.81], ["Mo", -7.79, -4.75, 4.74], ["Mo", -6.21, -3.17, 3.16], ["Mo", -4.7, -1.57, 1.55], ["Mo", 0.0, -18.77, -6.27], ["In", -7.83, -10.95, -4.7], ["In", -9.39, -15.64, 0.0], ["In", -4.69, -10.94, 1.56], ["In", -12.52, -6.25, 3.13], ["In", -9.42, -3.15, 3.15], ["In", -7.8, -1.54, 1.54]]}, "run_times": ["relaxations with the learned potential PET-MAD, and not DFT, 4 runs (200 atoms): 22 to 41 s each on 4 vCPUs (AMD EPYC, Intel Xeon).", "PBEsol relaxation, in VASP, 8 runs (200 atoms): 338 to 1,791 s each on 32 vCPUs (AMD EPYC, Intel Xeon).", "r²SCAN single point with optical matrix elements, in VASP, 6 runs (200 atoms): 2,181 to 4,277 s each on 32 vCPUs (AMD EPYC).", "PBEsol single point with optical matrix elements, in VASP, 6 runs (200 atoms): 1,168 to 2,249 s each on 32 vCPUs (AMD EPYC).", "LDA single point with optical matrix elements, in VASP, 6 runs (200 atoms): 1,130 to 2,623 s each on 32 vCPUs (AMD EPYC)."]}